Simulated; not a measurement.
{"formula": "AmSn3I8", "space_group": "P3m1", "property": "effective masses", "method": {"name": "r²SCAN+rVV10 without spin–orbit coupling or phonons, as the bare bands' conductivity masses, averaged over each edge's carriers at 300 K", "program": "The DFT code and BoltzTraP2 26.3.1", "known_error": "We have no test on magnets or on f bands, whose masses depend strongly on the functional."}, "notes": ["A carrier's mass is the harmonic mean over directions.", "The distance to the next band is the least at one k-point, among the states within 0.1 eV of the edge.", "A density-of-states mass is that of one band with both spins which would hold as many carriers.", "Spin–orbit coupling splits a degenerate valence top, and can make the holes' density-of-states mass lighter.", "The moments are held in their order, which a real crystal may have lost at 300 K. Another order, even of nearly the same energy, can halve or double a heavy mass.", "Values are capped at 50 mₑ. A heavier mass is only rough, and the interpolation's noise can make it far too light.", "In reality an actinide's 5f bands are much changed by spin–orbit coupling and by correlation, which are left out, so the figures for any edge that is made of them are only a rough guide.", "The remaining notes are on the crystal's structure and ground state.", "Nearly all the compounds of Am from which the hull is built are copies of like elements' compounds, so a missing competing phase is likelier than usual.", "A partly filled 5f shell has several states in r²SCAN, and a calculation can end in one that is up to 0.1 eV per atom above the lowest, with another gap and another ranking of the magnetic orders. In our tests against measurement, r²SCAN bound trivalent americium too weakly, by about 0.8 eV for each Am atom, and tetravalent by 0.4. So it can make americium divalent where it really isn't.", "The ground state's moments on americium are the spins alone, without the orbital moments that spin–orbit coupling brings. In trivalent americium, the usual kind, the orbital moment cancels the spin, so americium may really have no moment.", "r²SCAN puts the filled 5f levels of americium too high and the empty ones too low, so the real gap may be much wider than r²SCAN's, as it was by 1.5 to 2 eV in our tests of three dioxides.", "The ground state's two gaps alone don't show whether spin–orbit coupling has inverted the bands.", "With spin–orbit coupling a gap in r²SCAN+rVV10 is usually too narrow, unless the bands are inverted, so it needn't be nearer the real one than the gap without.", "r²SCAN+rVV10 can choose the wrong magnetic order, or give one to a crystal that really has none."], "caution": "Some of these results are doubtful; see the notes after them.", "values": {"electron_mass_mₑ": 0.4, "electron_masses_by_direction_mₑ": {"in the ab plane": 0.28, "along c": 6.8}, "electron_density_of_states_mass_mₑ": 0.44, "effective_density_of_conduction_states_at_300_K_per_cm3": 7.4e+18, "conduction_bottom_at": "A", "distance_to_the_next_conduction_band_of_its_spin_eV": 0.04, "distance_to_the_conduction_bottom_of_the_other_spin_eV": 0.0, "hole_mass_mₑ": 2.9, "hole_masses_by_direction_mₑ": {"in the ab plane": 1.9, "along c": "over 50"}, "hole_density_of_states_mass_mₑ": 1.9, "effective_density_of_valence_states_at_300_K_per_cm3": 6.8e+19, "valence_top_at": "A", "distance_to_the_next_valence_band_of_its_spin_eV": 0.0, "distance_to_the_valence_top_of_the_other_spin_eV": 1.67}, "structure": {"cell": {"a": 4.496, "c": 28.167}, "sites": [["Am", "1a", 0, 0, 0], ["Sn", "1a", 0, 0, 0.251], ["Sn", "1b", "1/3", "2/3", 0.5], ["Sn", "1b", "1/3", "2/3", 0.7485], ["I", "1a", 0, 0, 0.4343], ["I", "1a", 0, 0, 0.6828], ["I", "1b", "1/3", "2/3", 0.1853], ["I", "1b", "1/3", "2/3", 0.933], ["I", "1c", "2/3", "1/3", 0.067], ["I", "1c", "2/3", "1/3", 0.3166], ["I", "1c", "2/3", "1/3", 0.5657], ["I", "1c", "2/3", "1/3", 0.8141]], "relaxed_in": "r²SCAN+rVV10", "starting_structure": "a guess, made by putting other elements into another crystal's structure, with its cell estimated from like compounds, by learned potentials and a fit to DFT's volumes"}, "ground_state": {"method": "r²SCAN+rVV10", "program": "dft", "energy_above_hull_meV_per_atom": 8, "magnetic_order": "ferromagnetic", "kind_of_order_is_decided_in_this_method": false}, "notes_on_the_results": {"notes": ["Spin–orbit coupling, which is left out, takes much of r²SCAN+rVV10's gap, so the real masses may be far from these, and even several times lighter.", "Holes, whose edge lies at A: 1.93 mₑ in the ab plane and over 55000 along c, with a harmonic mean of 2.89. Their density-of-states mass, that of one band with both spins which would hold as many carriers as all their valleys do, is 1.94 mₑ. Two bands of one spin meet at the edge, to within 5 meV. The other spin's edge lies about 1.67 eV lower.", "The gap of these bands, 0.42 eV, is well under HSE06's, 1.36, so a light band's mass is probably too light.", "The remaining notes are on the crystal's structure and ground state.", "The magnetic order is undecided, since the lowest states are too close to rank with confidence."]}, "run_times": {"this_property": ["r²SCAN+rVV10 single point with band energies, 7 runs (12 atoms, 162 k-points, spin-polarised): from 2.0 min (bands at 1 k-point) to 8.2 min (bands at 320 k-points) on 16 vCPUs, summing to 30 min.", "BoltzTraP2, band interpolation and Boltzmann transport (12 atoms, 13 bands, 169 irreducible k-points): 12 s on 4 vCPUs (AMD EPYC).", "Together these used 7.9 vCPU-hours."]}}